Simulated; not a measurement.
{"formula": "Rb6ThF12", "space_group": "R-3", "property": "magnetic ground state among collinear orders", "method": {"name": "r²SCAN", "program": "dft", "known_error": "On oxides and halides that come out as metals without a U in our tests, it told rightly whether a magnet has a net moment or is an antiferromagnet in 25 of 44, and gave moments to 32 of 38 that have no magnetic order. Its competing phases and elements may have used any of our builds. Put on one zero, their energies agreed within 0.13 meV per atom in nine of ten, but about one magnetic run in fifty ended in another state."}, "notes": ["The moments are spins alone, and a site's is that within a sphere whose radius is about 0.4 of its atom's shortest bond.", "A label such as F2 counts that element's sites, in the structure's order.", "The values with spin–orbit coupling rest on a further run, with no atom moved and the spins started along c. All the others leave it out.", "r²SCAN can give a metal moments that are too large, or that the real one lacks, and can choose the wrong order."], "caution": "Some of these results are doubtful; see the notes after them.", "structure": {"cell": {"a": 11.891, "c": 10.806}, "sites": [["Rb", "18f", 0.0708, 0.2646, 0.6443], ["Th", "3a", 0, 0, 0], ["F", "18f", 0.0459, 0.1789, 0.893], ["F", "18f", 0.0691, 0.2505, 0.3832]], "relaxed_in": "r²SCAN", "starting_structure": "a calculated one from the Alexandria database"}, "values": {"magnetic_order": "ferromagnetic", "kind_of_order_is_decided_in_this_method": false, "net_moment_μB_per_formula_unit": 2.0, "magnetisation_T": 0.053, "site_moments_μB": {"F2": 0.33}, "spin_polarisation_at_fermi_level_percent": -100, "whole_band_gap_of_the_insulating_spin_eV": 6.95, "with_spin_orbit": {"sizes_of_spin_moments_μB": {"F": {"from": 0.0, "to": 0.33}}, "net_spin_moment_μB_per_formula_unit": 2.0}, "without_it_on_the_same_k_points": {"sizes_of_spin_moments_μB": {"F": {"from": 0.0, "to": 0.33}}, "net_spin_moment_μB_per_formula_unit": 2.0}, "list_of_orders": [{"order": "parallel spins", "energy_meV_per_magnetic_atom": 0}, {"order": "spins opposed in all of the F2–F2 pairs at 3.67 Å and none at 4.61 Å", "energy_meV_per_magnetic_atom": 0.6}, {"order": "spins opposed in 1/3 of the F2–F2 pairs at 3.67 Å and 2/3 at 4.61 Å", "energy_meV_per_magnetic_atom": 1.3}, {"order": "spins opposed in 2/3 of the F2–F2 pairs at 3.67 Å and 2/3 at 4.61 Å", "energy_meV_per_magnetic_atom": 1.4}]}, "ground_state": {"method": "r²SCAN", "program": "dft", "energy_above_hull_meV_per_atom": 111}, "notes_on_the_results": {"notes": ["By their coarse meshes of k-points, the list's energies can be several meV off.", "The polarisation is averaged over about 0.1 eV, and is negative since it favours the minority spin.", "The magnetic order is undecided, since the lowest states are too close to rank with confidence. One of them has opposed spins and no net moment, and the values are for another.", "This is the lowest state found from 14 collinear starts. The list's distances and energies, per magnetic atom, are from rougher runs with fewer k-points, on the structure relaxed from parallel spins. With the full k-points, and relaxed only where that promised a gain, the best other state lies 0.6 meV per magnetic atom higher. The list leaves out further states, from +34 up. The atoms that count as magnetic here are half of the F.", "The ground state's Fermi level lies less than 0.1 eV above a gap of about 1.1 eV, with 1 electron between them for every 19 atoms, and less than 0.1 eV below a gap of about 5.5 eV, with 2 holes between them for every 19 atoms. It is a half-metal, with its gap in the majority spin. The crystal's carriers and moments are those of holes in its anions' p bands. A functional without exact exchange spreads such holes too far, and so can a hybrid on the same symmetric structure. A real crystal would probably trap them, on single anions or in bonds between two, and not be a magnetic metal."]}}